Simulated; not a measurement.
{"material": "amorphous Ge₁₅Sb₁₂Se₄₇Te₂₆", "family": "infrared chalcogenide glasses", "design": {"base": "Se", "second": "Ge", "second_percent": 15, "third": "Sb", "third_percent": 12, "fourth": "Te", "fourth_percent": 26}, "nominal_atomic_percent": {"Ge": 15.0, "Sb": 12.0, "Se": 47.0, "Te": 26.0}, "method": "One cell of this glass, which learned potentials quenched from the melt and DFT then relaxed. One cell's values scatter about the glass's. The melts were cooled under a load, which was chosen to bring six trial glasses near their measured densities. So fast a quench leaves more disorder than a real glass has, and the composition may really crystallise or unmix. VASP then calculated the cells in r²SCAN+rVV10 at one k-point, without spin. A cell counts as relaxed if no force is over 0.15 eV/Å. A learned potential proposes how the ions follow a strain or a field, and directions in which it slides are pinned. That can leave one cell's modulus a fifth too high. The moduli are Voigt's averages, an upper bound. Neighbours are counted within 0.4 Å of the sum of their covalent radii but not across four-membered rings, and their means are over the atoms. The mean bond length averages each kind of bond's median. The formation energy is from the elements' crystals and molecules, whose runs had their own cutoff and k-meshes, with no correction. The electrons' responses are plain r²SCAN's. The spectrum is of independent electrons on a finer mesh, with the empty bands raised by HSE06's shift. Tauc's line is fitted where α is 100,000 to 400,000 per cm. The index is at 1550 nm, from that spectrum alone. The index leaves out the defects' absorption, below the Tauc gap or under 0.25 eV in r²SCAN. A nearly gapless cell's index can be a fifth from the others'.", "check_against_measurements": {"summary": "Against measurements on chalcogenide films and glasses, this method's mean error, and its root-mean-square error in a change, were: density 3% low and 4% (32 cases, and 1 with no value); Young's modulus 14% low and 20% (32 cases); index 7% high and 11% (18 cases); dielectric constant κ 4% high and 24% (8 cases, and 2 with no value); Tauc gap 22% low and 29% (27 cases). Over amorphous materials of all sorts, they were 1% high and 2% for 50 bond lengths, and 1% high and 13% for 53 coordination numbers. Between like materials the Tauc gap did no better than predicting no change. There were too few cases to judge dielectric constant κ. No formation energy or thermal conductivity was compared.", "properties": {"density": {"bar": "met", "least_change_taken_as_resolved": "10%"}, "Young's modulus": {"bar": "missed, with an error in a change of 20%, against a bar of 13% and 44% for predicting no change", "least_change_taken_as_resolved": "22%"}, "refractive index": {"bar": "missed, with an error in a change of 11%, against a bar of 3.5% and 22% for predicting no change", "least_change_taken_as_resolved": "13%"}, "mean bond length": {"bar": "missed, with an error in a change of 2.7% among films, against a bar of 2% and 22% for predicting no change", "least_change_taken_as_resolved": "4%"}, "mean coordination number": {"bar": "missed, with an error in a change of 13% (15% among films), against a bar of 10% and 69% for predicting no change", "least_change_taken_as_resolved": "17%"}}, "failed": {"Tauc gap, between like materials": "an error in a change of 29%, against a bar of 9% and 24% for predicting no change"}}, "atoms_in_the_cell": {"Ge": 15, "Sb": 12, "Se": 47, "Te": 26}, "density_g_per_cm3": 4.914, "youngs_modulus_gpa": 16.229, "mean_coordination": 2.44, "mean_bond_length_angstrom": 2.554, "formation_energy_ev_per_atom": -0.099, "bulk_modulus_gpa": 13.209, "shear_modulus_gpa": 6.265, "failures": [], "structure_from_the_learned_potential": {"cubic_cell_side_angstrom": 14.721, "positions_angstrom": {"Ge": [[6.376, 1.344, 5.484], [12.326, 2.98, 4.726], [10.847, 13.728, 12.178], [11.191, 10.886, 4.325], [0.892, 0.809, 0.079], [10.224, 8.009, 4.79], [10.299, 2.812, 9.532], [0.199, 4.347, 5.133], [0.309, 0.877, 6.193], [5.717, 11.31, 11.316], [13.824, 6.135, 14.636], [4.688, 6.583, 14.002], [9.442, 5.198, 3.771], [5.7, 3.974, 3.107], [9.316, 11.181, 10.187]], "Sb": [[0.043, 10.148, 4.095], [9.719, 1.847, 0.157], [14.666, 13.47, 2.451], [9.66, 13.162, 1.235], [12.83, 11.888, 9.249], [3.587, 6.223, 5.338], [11.04, 6.062, 8.864], [13.486, 1.266, 10.224], [6.888, 9.316, 14.697], [6.201, 5.337, 10.911], [3.774, 12.834, 9.144], [1.798, 8.612, 0.694]], "Se": [[2.984, 1.038, 13.713], [11.302, 0.474, 1.62], [12.703, 10.647, 2.525], [10.05, 2.919, 4.146], [1.67, 11.465, 2.604], [11.557, 1.081, 8.536], [0.327, 10.612, 9.804], [0.107, 9.897, 13.901], [14.639, 11.975, 6.012], [6.625, 0.468, 3.29], [10.739, 12.059, 13.832], [5.791, 7.617, 12.157], [10.861, 1.352, 12.524], [8.667, 10.767, 7.988], [9.149, 9.819, 3.643], [9.653, 4.177, 7.699], [5.259, 7.753, 1.265], [13.174, 13.497, 11.385], [5.756, 13.574, 10.65], [6.346, 3.733, 5.41], [8.577, 6.522, 5.623], [0.068, 7.057, 1.877], [1.556, 0.791, 2.329], [11.778, 9.292, 6.066], [11.366, 6.55, 3.346], [13.83, 3.814, 3.086], [1.795, 2.69, 5.714], [4.97, 1.862, 2.318], [1.48, 13.652, 5.382], [12.926, 0.707, 5.124], [2.413, 7.064, 13.397], [7.942, 14.676, 0.0], [5.435, 6.137, 8.503], [4.347, 0.567, 6.478], [11.691, 4.339, 10.725], [9.417, 13.52, 10.308], [3.661, 5.177, 2.907], [11.449, 10.184, 10.634], [14.562, 13.435, 14.545], [7.846, 10.399, 11.879], [1.009, 6.541, 5.297], [14.009, 2.348, 13.963], [0.406, 0.155, 8.496], [13.041, 4.268, 6.59], [10.802, 13.048, 4.99], [4.457, 10.353, 9.54], [8.335, 2.092, 10.67]], "Te": [[6.636, 11.367, 1.937], [2.035, 0.83, 11.358], [5.163, 12.349, 6.088], [1.833, 12.812, 11.314], [8.99, 7.257, 10.376], [4.39, 1.866, 8.811], [5.238, 4.069, 13.956], [8.04, 12.84, 5.256], [13.071, 8.189, 13.127], [14.641, 6.532, 10.87], [8.235, 0.329, 6.943], [3.481, 8.944, 4.609], [14.517, 8.301, 8.681], [4.135, 10.731, 13.343], [7.408, 8.499, 8.364], [1.686, 4.966, 9.095], [0.824, 4.447, 13.576], [5.94, 9.692, 5.632], [3.117, 7.307, 8.689], [6.909, 3.026, 8.662], [4.768, 12.73, 0.347], [9.951, 6.417, 13.508], [9.514, 8.43, 0.76], [3.65, 4.139, 11.425], [7.742, 4.967, 1.796], [11.601, 4.78, 0.274]]}}, "structure_relaxed_by_dft": {"cubic_cell_side_angstrom": 14.793, "positions_angstrom": {"Ge": [[6.455, 1.294, 5.446], [12.404, 2.968, 4.945], [10.955, 13.833, 12.164], [11.233, 11.032, 4.111], [0.833, 0.874, 0.121], [10.335, 8.121, 4.809], [10.349, 2.829, 9.648], [0.246, 4.337, 5.255], [0.336, 0.853, 6.241], [5.731, 11.416, 11.445], [13.851, 6.125, 14.718], [4.715, 6.594, 14.071], [9.562, 5.229, 3.93], [5.759, 3.976, 3.183], [9.317, 11.221, 10.247]], "Sb": [[0.04, 10.239, 4.009], [9.437, 1.921, 14.674], [14.685, 13.588, 2.513], [9.622, 13.325, 1.105], [12.805, 11.927, 9.368], [3.607, 6.27, 5.412], [11.111, 6.107, 9.033], [13.613, 1.271, 10.225], [6.898, 9.334, 14.756], [6.397, 5.338, 10.942], [3.814, 12.871, 9.185], [1.815, 8.574, 0.691]], "Se": [[2.953, 0.915, 13.833], [10.949, 0.763, 1.59], [12.818, 10.76, 2.37], [10.109, 2.96, 4.431], [1.673, 11.598, 2.567], [11.635, 1.13, 8.585], [0.288, 10.659, 9.733], [0.093, 9.891, 14.032], [14.637, 12.028, 5.974], [6.708, 0.439, 3.238], [10.873, 12.204, 13.832], [5.931, 7.587, 12.263], [10.964, 1.368, 12.535], [8.655, 10.844, 8.037], [9.22, 9.85, 3.583], [9.7, 4.253, 7.852], [5.284, 7.75, 1.274], [13.292, 13.606, 11.431], [5.768, 13.658, 10.722], [6.398, 3.693, 5.476], [8.711, 6.634, 5.738], [0.122, 6.984, 1.874], [1.456, 0.89, 2.39], [11.847, 9.582, 5.978], [11.493, 6.574, 3.463], [13.835, 3.831, 3.254], [1.861, 2.649, 5.722], [5.027, 1.881, 2.353], [1.495, 13.663, 5.451], [12.976, 0.661, 5.254], [2.465, 7.145, 13.387], [7.858, 14.678, 14.5], [5.465, 6.136, 8.58], [4.397, 0.47, 6.386], [11.728, 4.332, 10.873], [9.642, 13.544, 10.203], [3.708, 5.172, 2.996], [11.433, 10.181, 10.713], [14.43, 13.645, 14.7], [7.888, 10.603, 12.047], [1.037, 6.545, 5.363], [14.083, 2.42, 13.982], [0.45, 0.078, 8.529], [13.239, 4.203, 6.812], [10.756, 13.273, 4.377], [4.475, 10.394, 9.697], [8.374, 2.026, 10.729]], "Te": [[6.776, 11.436, 1.911], [2.08, 0.829, 11.446], [5.269, 12.344, 6.164], [1.832, 12.893, 11.302], [9.006, 7.362, 10.459], [4.459, 1.726, 8.747], [5.09, 4.035, 14.149], [8.087, 12.92, 5.202], [13.129, 8.194, 13.206], [14.684, 6.517, 10.88], [8.27, 0.282, 6.961], [3.488, 8.988, 4.689], [14.602, 8.348, 8.688], [4.124, 10.893, 13.493], [7.398, 8.57, 8.38], [1.649, 4.957, 9.119], [0.824, 4.506, 13.583], [5.987, 9.654, 5.673], [3.152, 7.272, 8.798], [6.935, 2.95, 8.731], [4.771, 12.821, 0.464], [10.041, 6.454, 13.526], [9.546, 8.419, 0.696], [3.86, 4.081, 11.565], [7.869, 4.903, 1.92], [11.627, 4.76, 0.28]]}}, "run_times": ["melt and quench on a learned NEP in LAMMPS, and an anneal on PET-MAD-S 1.6, 6 runs (100 atoms): 1,100 to 1,349 s each on 4 vCPUs (AMD EPYC).", "r²SCAN+rVV10 relaxation in VASP, 6 runs (100 atoms): 616 to 1,722 s each on 16 vCPUs (AMD EPYC).", "r²SCAN response to a field in VASP (100 atoms): 1,303 s on 16 vCPUs (Intel Xeon).", "r²SCAN+rVV10 force constants in VASP (100 atoms): 837 s on 16 vCPUs (AMD EPYC).", "r²SCAN+rVV10 elastic constants in VASP, 6 runs (100 atoms): 761 to 1,040 s each on 16 vCPUs (AMD EPYC, Intel Xeon).", "HSE06 levels in VASP, 4 runs (100 atoms): 176 to 271 s each on 16 vCPUs (AMD EPYC).", "r²SCAN optical spectrum in VASP, 4 runs (100 atoms): 821 to 861 s each on 16 vCPUs (AMD EPYC).", "r²SCAN response to a field in VASP, with no result, 3 runs: 78 to 6,042 s each on 16 vCPUs (AMD EPYC, Intel Xeon)."]}